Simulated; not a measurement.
{"formula": "BiSbSe3", "space_group": "Pnma", "property": "point defect", "of": {"defect": "Se vacancy", "site": ["Se", "4c", 0.2105, 0.25, 0.3049]}, "method": {"name": "HSE06 supercell at one k-point, with the atoms held where r²SCAN+rVV10 left them after a search in PBEsol, and corrected for its size", "program": "VASP 6.6.1, with our DFT code for the band gap and the permittivities, and pydefect 0.10.1 for the correction", "known_error": "Seven anion vacancies' levels were 0.5 eV from measured ones on average."}, "notes": ["Charges from +2 to 0 were calculated, in a supercell of 60 atoms whose images lie 11.6 Å apart. There, at one mean-value k-point, away from Γ, VASP relaxed nine defect structures with PBEsol, and then, with r²SCAN+rVV10, the best at each charge that the defect held. A relaxation stops, often at its first step in the second functional, once it is predicted to gain under 4 meV more in the first or 8 meV in the second, and that gain is counted. One that runs out of steps may have up to 50 meV left. The size correction (after Kumagai and Oba) uses a static permittivity of 16 to 128 by axis. Of three sites it is on the one that is lowest at a charge of +2, by 0.19 and 0.55 eV in PBEsol. Its other charges were started only there, and on another site its levels may differ.", "The remaining notes are on the crystal's structure and ground state.", "The ground state's band edges weren't searched for again with spin–orbit coupling, so its gap with that may be too wide. The ground state's two gaps alone don't show whether spin–orbit coupling has inverted the bands.", "Without spin–orbit coupling, the gap in r²SCAN+rVV10 of a compound of Pb, Bi or Po can be far wider than the real one, as it is in PbTe and Bi₂Te₃.", "With spin–orbit coupling a gap in r²SCAN+rVV10 is usually too narrow, unless the bands are inverted, so it needn't be nearer the real one than the gap without."], "caution": "Some of these results are doubtful; see the notes after them.", "structure": {"cell": {"a": 11.902, "b": 4.065, "c": 11.578}, "sites": [["Bi", "4c", 0.0098, 0.25, 0.1671], ["Sb", "4c", 0.3517, 0.25, 0.9546], ["Se", "4c", 0.0543, 0.25, 0.6293], ["Se", "4c", 0.2105, 0.25, 0.3049], ["Se", "4c", 0.3728, 0.25, 0.5556]], "relaxed_in": "r²SCAN+rVV10", "starting_structure": "a calculated one from the Materials Project"}, "values": {"host_band_gap_eV": 1.34, "stable_charges": [2, 0], "further_charges_may_be_stable": true, "transition_levels": [{"charges": "+2/0", "above_valence_band_eV": 1.14, "below_conduction_band_eV": 0.19}]}, "ground_state": {"method": "r²SCAN+rVV10", "program": "our DFT code", "energy_above_hull_meV_per_atom": 5, "magnetic_order": "none"}, "notes_on_the_results": {"notes": ["VASP then ran HSE06 on two of the defect's structures and on the perfect cell, with the atoms held. Those are the states that were stable in r²SCAN or might become so, and the hybrid hasn't tested any other charge. The valence-band top is the perfect cell's highest level, moved by r²SCAN's step from its k-point to the true top, and the gap of 1.3 eV is HSE06's by our DFT code. These values leave out spin–orbit coupling, which narrows the ground state's gap by 0.29 eV.", "As the Fermi level rises through the gap, the defect's charge seems to go from +2 to 0. (+2/0) lies 1.14 eV above the valence-band top and 0.19 eV below the conduction-band bottom. It takes more than one electron at once (negative U), and there the charge +1 lies 0.19 eV higher by a hydrogen-like estimate. No negative state was found to be stable in the gap.", "Counting from the valence-band top, the study from r²SCAN+rVV10's energies, in the same gap, has (+2/0) at 1.04 eV.", "At a charge of +2, its 2 nearest Sb (at first 2.77 Å away) move about 0.3 Å outwards, and its nearest Bi (at first 2.87 Å away) moves about 0.4 Å outwards. At a charge of 0, its 2 nearest Sb (at first 2.77 Å away) move by up to 0.4 Å outwards and 0.4 Å inwards, and its nearest Bi (at first 2.87 Å away) moves about 0.6 Å inwards.", "No run was made at a negative charge, since the search stops where PBEsol shows no level of the defect's own for more electrons, so such a state isn't ruled out.", "The study in r²SCAN has these doubts, which the hybrid hasn't tested. A separate search, for the crystal's doping limits, found this defect lower, with a formation energy at the valence-band top of 3.48 eV at a charge of −2, though perhaps on another site. So a stable charge or a level may be missing or wrong here."]}, "run_times": {"this_property": ["Our DFT code, r²SCAN single point (20 atoms, 20 k-points): 20 s on 4 vCPUs (Intel Xeon 6975P-C).", "Our DFT code, r²SCAN single point (20 atoms, 84 k-points): 15 s on 16 vCPUs (AMD EPYC).", "Our DFT code, r²SCAN single point with band energies, 3 runs (20 atoms, 20 k-points): from 13 s (bands at 22 k-points) to 21 s (bands at 54 k-points) on 16 vCPUs (AMD EPYC), summing to 50 s.", "Our DFT code, r²SCAN single point with band energies, 3 runs (20 atoms): from 18 s (20 k-points, bands at 10 k-points) to 28 s (32 k-points, bands at 4 k-points) on 4 vCPUs, summing to 72 s.", "Our DFT code, HSE06 single point with band energies (20 atoms, 32 k-points, bands at 3 k-points): 4.4 min on 32 vCPUs (AMD EPYC).", "Our DFT code, r²SCAN DFPT Γ-point phonons, permittivity and Born charges with their ground state (20 atoms, 40 k-points, further k-points of its own for the field's response): 49 min on 4 vCPUs (AMD EPYC 7R43).", "pydefect, finite-size charge corrections, 8 runs: 2 to 4 s each on 4 vCPUs (AMD EPYC), summing to 23 s.", "Its runs, timed or not, include those on the perfect crystal, and the semilocal search for the defect's structures."]}}